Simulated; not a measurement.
{"formula": "Gd2MgTl", "space_group": "Fm-3m", "property": "plasma frequency and Fermi velocity", "method": {"name": "r²SCAN", "program": "The DFT code and BoltzTraP2 26.3.1", "known_error": "In our tests on 28 metals, its plasma frequencies missed the measured ones by 13% in the median and were mostly too high, most of all in the magnets Fe and FeSn, at 1.7 and 2.6 times the measured."}, "notes": ["BoltzTraP2 interpolated the bands from 1814 irreducible k-points. The sums over the Fermi surface are at 300 K, without spin–orbit coupling. The plasma frequency is Drude's, unscreened. All electrons are taken to have one mean free path λ, which isn't calculated. Correlations that make electrons heavier are left out.", "These are the figures of the magnetic order that is given, and can change much with that order.", "The remaining notes are on the crystal's structure and ground state.", "r²SCAN can choose the wrong magnetic order in a metal."], "caution": "Some of these results are doubtful; see the notes after them.", "structure": {"cell": {"a": 7.607}, "sites": [["Gd", "8c", 0.25, 0.25, 0.25], ["Mg", "4a", 0, 0, 0], ["Tl", "4b", 0.5, 0.5, 0.5]], "relaxed_in": "r²SCAN", "starting_structure": "a calculated one from the Materials Project"}, "values": {"plasma_frequency_eV": 1.29, "rms_fermi_velocity_1e5_m_per_s": 3.25, "resistivity_times_mean_free_path_1e-16_ohm_m2": 116}, "ground_state": {"method": "r²SCAN", "program": "dft", "energy_above_hull_meV_per_atom": 11, "magnetic_order": "antiferromagnetic"}, "notes_on_the_results": {"notes": ["On their own k-mesh, these sums have 0.17 states per eV and atom at the Fermi level.", "In this method it has few carriers, whose number rests on a slight overlap of the bands, so these figures are only rough.", "The remaining notes are on the crystal's structure and ground state.", "The crystal's relaxation began in space group I4/mmm with 4 atoms in the primitive cell, and ended within 0.03 Å of the higher symmetry of space group Fm-3m.", "In its magnetic order, a distortion strains the crystal by up to 1.0% and shifts atoms by up to 0.01 Å, which is averaged out in the structure that is given."]}, "run_times": {"this_property": ["r²SCAN single point with band energies, 8 runs (8 atoms, 1,152 k-points, spin-polarised): from 24 s (bands at 104 k-points) to 58 s (bands at 907 k-points) on 16 vCPUs (AMD EPYC), summing to 5.0 min.", "BoltzTraP2, band interpolation and Boltzmann transport, 4 runs (8 atoms, 12 bands): from 4 s (104 irreducible k-points) to 16 s (1,814 irreducible k-points) on 4 vCPUs, summing to 30 s.", "Together these used 83 vCPU-minutes."]}}